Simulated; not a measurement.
{"formula": "MnSb2Se4", "space_group": "C2/m", "property": "a calculation that gave no result", "of": {"calculation": "the electrons' response", "settings": {"functional": "hse06"}}, "method": {"name": "the electrons' response in HSE06, for the crystal as relaxed in r²SCAN+rVV10", "program": "dft"}, "notes": ["The remaining notes are on the crystal's structure and ground state.", "A non-collinear magnetic order, of which none was calculated, may be lower.", "Without a U, the gap in r²SCAN+rVV10 of a compound with moments on an open d shell can be several times too narrow.", "r²SCAN+rVV10 can choose the wrong magnetic order, or give one to a crystal that really has none."], "structure": {"cell": {"a": 13.204, "b": 3.967, "c": 15.419, "beta": 115.08}, "sites": [["Mn", "2a", 0, 0, 0], ["Mn", "2c", 0, 0, 0.5], ["Sb", "4i", 0.2314, 0, 0.3757], ["Sb", "4i", 0.3565, 0, 0.132], ["Se", "4i", 0.0124, 0, 0.1731], ["Se", "4i", 0.1653, 0, 0.6775], ["Se", "4i", 0.3419, 0, 0.9571], ["Se", "4i", 0.3952, 0, 0.5505]], "relaxed_in": "r²SCAN+rVV10", "starting_structure": "a calculated one from the Materials Project"}, "ground_state": {"method": "r²SCAN+rVV10", "program": "dft", "energy_above_hull_meV_per_atom": 0, "magnetic_order": "antiferromagnetic"}, "notes_on_the_results": {"notes": ["It was stopped before it finished."]}, "run_times": {"this_calculation": ["HSE06 single point (28 atoms, 18 k-points, spin-polarised): 65 s on 16 vCPUs (AMD EPYC).", "HSE06 DFPT permittivity and Born charges with their ground state, unfinished (28 atoms, 18 k-points, spin-polarised): 15 h on 32 vCPUs (Intel Xeon).", "Together these used 480 vCPU-hours."]}}